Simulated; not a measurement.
{"property": "the equilibrium shape of a monolayer island, and the repulsion between steps, from series of vicinal faces", "crystal": "fcc Rh", "terrace": "(111)", "series": ["Steps on Rh(111), by the step's direction"], "method": "Plane-wave PAW DFT in VASP 6.6.1, in r²SCAN+rVV10, PBEsol, RPBE and LDA, with the dataset Rh (made for PBE), a cutoff of 400 eV and 0.3 eV of first-order Methfessel–Paxton smearing, from which the energies are extrapolated to none. In rVV10, b is 11.95. PBEsol relaxed the atoms, keeping their symmetry, until no force passed 0.010 eV/Å, with rough real-space projectors and 14 to 48 k-points in the whole zone. Each method's energy is a single point on that structure, stretched to the method's own bulk lattice, on 62 to 260 k-points in PBEsol and as dense a mesh in the others. Each slab's energy includes a small correction for the truncation of its Ewald sum. The runs have no spin. There is no spin–orbit, zero-point or thermal term. No reconstruction was tried, though some real faces and edges have one. The slabs are about 18 Å thick.", "definitions": "A step's energy is that of a vicinal face, which is a regular staircase of steps one layer high, less that of its terraces, from flat slabs, for each length of step. Where an edge can end in several ways the lowest counts. Elastic and dipolar forces between steps add a strength over the squared width to the lone step's energy. The fit takes that form. Its ± adds in quadrature its standard error, from few points, and its change when the terraces' energy comes from the two flat slabs of the nearest thicknesses in place of a line through all. It leaves out other errors that the points share. These terraces are narrow, and electronic interactions, which can have either sign, may outweigh that term, so a strength isn't resolved if it's within about three errors of zero, or if the energies change little more with the width than in the numerical checks. The ratios and the shape use each step's widest terraces, and not the fit. The shape is Wulff's construction for a large island one layer high at 0 K, from these directions alone. At real temperatures kinks round its corners.", "known_errors": "This method missed our check against eight ratios of step energies from measured island shapes, which are at finite temperature. r²SCAN+rVV10's median error was 14% (PBEsol 12%, LDA 10%, RPBE 21%), against our mark of 5%, and 15% for guessing that all steps are alike. It was within 7% on Cu(111), Cu(100), Al(111) and Pb(111), and 22% high on Pt(111). Those figures are for Al's first slabs, which were 18 Å thick. At 24 Å, with a denser k-mesh and wider smearing, r²SCAN+rVV10's ratio for Al(111) goes from 3% low to 7% low, which puts the wrong step lowest. In PBEsol tests, steps' energies on Cu(111), Cu(100), Ru(0001), Mo(110) and Ir(111) stayed within ±1.5% in slabs 16 to 24 Å thick. Al's were up to 17% higher at 18 Å than at 24 Å with a denser k-mesh and wider smearing. From 24 to 36 Å, four of Al's then stayed within ±3%. One on Ir(110) varied by ±9% from 18 to 30 Å, one on Pb(100) by ±10% from 18 to 24 Å, and one on Pb(111) by ±13% from 18 to 36 Å. On wide terraces of Cu and Ag, a k-mesh 1.7 times as dense each way moved them by 1 to 3%. So a ratio within about 5% of one isn't resolved.", "steps": {"the A step (close-packed, with a square microfacet)": {"vicinal_faces": ["(112)", "(335)", "(223)", "(557)"], "terraces'_widths_in_PBEsol_ang": [6.2, 8.5, 10.8, 13.1], "energies_meV_per_ang": {"r²SCAN+rVV10": [212.5, 208.5, 208.8, 210.8], "PBEsol": [215.1, 210.6, 210.7, 212.3], "RPBE": [167.1, 163.5, 163.0, 164.2], "LDA": [227.7, 223.1, 222.8, 224.7]}, "each_one's_largest_change_in_PBEsol_on_a_thinner_slab_or_a_coarser_k_mesh_meV_per_ang": [5.2, 1.7, 1.8, 4.7], "fitted_lone_step's_energy_meV_per_ang": {"r²SCAN+rVV10": "208.4 ± 3.5", "PBEsol": "209.8 ± 2.6", "RPBE": "162.1 ± 2.3", "LDA": "222.0 ± 2.7"}, "fitted_strength_of_repulsion_meV_ang": {"r²SCAN+rVV10": "128 ± 136", "PBEsol": "177 ± 118", "RPBE": "177 ± 91", "LDA": "190 ± 123"}, "sides_that_symmetry_makes_alike": 3, "share_of_the_island's_outline_percent": {"r²SCAN+rVV10": 40, "PBEsol": 44, "RPBE": 42, "LDA": 44}}, "the B step (close-packed, with a triangular microfacet)": {"vicinal_faces": ["(331)", "(221)", "(553)", "(775)"], "terraces'_widths_in_PBEsol_ang": [5.4, 7.7, 10.0, 14.6], "energies_meV_per_ang": {"r²SCAN+rVV10": [196.3, 187.3, 191.2, 191.3], "PBEsol": [200.7, 193.7, 196.3, 195.4], "RPBE": [152.3, 146.0, 148.8, 148.1], "LDA": [214.3, 207.4, 209.9, 208.7]}, "each_one's_largest_change_in_PBEsol_on_a_thinner_slab_or_a_coarser_k_mesh_meV_per_ang": [1.5, 3.3, 5.9, 4.4], "fitted_lone_step's_energy_meV_per_ang": {"r²SCAN+rVV10": "188.7 ± 4.3", "PBEsol": "193.6 ± 2.8", "RPBE": "146.5 ± 2.8", "LDA": "207.1 ± 2.8"}, "fitted_strength_of_repulsion_meV_ang": {"r²SCAN+rVV10": "178 ± 170", "PBEsol": "176 ± 111", "RPBE": "146 ± 116", "LDA": "179 ± 107"}, "sides_that_symmetry_makes_alike": 3, "share_of_the_island's_outline_percent": {"r²SCAN+rVV10": 55, "PBEsol": 56, "RPBE": 58, "LDA": 55}}, "the open step along [11-2]": {"vicinal_faces": ["(132)", "(243)", "(354)", "(465)"], "terraces'_widths_in_PBEsol_ang": [5.3, 8.0, 10.7, 13.3], "energies_meV_per_ang": {"r²SCAN+rVV10": [236.4, 227.0, 227.9, 229.2], "PBEsol": [242.6, 233.9, 234.7, 235.3], "RPBE": [187.7, 179.8, 180.2, 180.8], "LDA": [257.6, 248.8, 249.4, 250.0]}, "each_one's_largest_change_in_PBEsol_on_a_thinner_slab_or_a_coarser_k_mesh_meV_per_ang": [0.8, 3.9, 4.4, 4.8], "fitted_lone_step's_energy_meV_per_ang": {"r²SCAN+rVV10": "225.6 ± 3.6", "PBEsol": "232.2 ± 2.6", "RPBE": "177.9 ± 2.5", "LDA": "246.9 ± 2.6"}, "fitted_strength_of_repulsion_meV_ang": {"r²SCAN+rVV10": "283 ± 129", "PBEsol": "272 ± 101", "RPBE": "268 ± 93", "LDA": "279 ± 99"}, "sides_that_symmetry_makes_alike": 6, "share_of_the_island's_outline_percent": {"r²SCAN+rVV10": 4, "PBEsol": 0, "RPBE": 0, "LDA": 0}}}, "lowest_step": {"r²SCAN+rVV10": "the B step (close-packed, with a triangular microfacet)", "PBEsol": "the B step (close-packed, with a triangular microfacet)", "RPBE": "the B step (close-packed, with a triangular microfacet)", "LDA": "the B step (close-packed, with a triangular microfacet)"}, "ratios_of_energies_to_that_of_the B step (close-packed, with a triangular microfacet)": {"the A step (close-packed, with a square microfacet)": {"r²SCAN+rVV10": 1.1, "PBEsol": 1.09, "RPBE": 1.11, "LDA": 1.08}, "the open step along [11-2]": {"r²SCAN+rVV10": 1.2, "PBEsol": 1.2, "RPBE": 1.22, "LDA": 1.2}}, "island's_greatest_width_divided_by_its_least": {"r²SCAN+rVV10": 1.14, "PBEsol": 1.15, "RPBE": 1.15, "LDA": 1.15}, "bulk_lattices_ang": {"r²SCAN+rVV10": {"a": 3.795}, "PBEsol": {"a": 3.774}, "RPBE": {"a": 3.848}, "LDA": {"a": 3.754}}, "doubts": ["Some of these results are doubtful; see the notes after them."], "notes_on_the_results": {"doubts": ["Of the (223) face: In r²SCAN+rVV10, spin lowers the thinner slab by 3 meV for each period of step, so that method's values, which are without spin, aren't of its lowest state. The other methods weren't tried with spin.", "Of the (557) face: In r²SCAN+rVV10, spin lowers the thinner slab by 7 meV for each period of step, so that method's values, which are without spin, aren't of its lowest state. The other methods weren't tried with spin.", "Of the (221) face: In r²SCAN+rVV10, spin lowers the thinner slab by 11 meV for each period of step, so that method's values, which are without spin, aren't of its lowest state. The other methods weren't tried with spin.", "Of the (553) face: In r²SCAN+rVV10, spin lowers the thinner slab by 7 meV for each period of step, so that method's values, which are without spin, aren't of its lowest state. The other methods weren't tried with spin.", "Of the (775) face: In r²SCAN+rVV10, spin lowers the thinner slab by 5 meV for each period of step, so that method's values, which are without spin, aren't of its lowest state. The other methods weren't tried with spin.", "Of the (132) face: In r²SCAN+rVV10, spin lowers the thinner slab by 32 meV for each period of step, so that method's values, which are without spin, aren't of its lowest state. The other methods weren't tried with spin.", "Of the (243) face: In r²SCAN+rVV10, spin lowers the thinner slab by 12 meV for each period of step, so that method's values, which are without spin, aren't of its lowest state. The other methods weren't tried with spin.", "Of the (354) face: In r²SCAN+rVV10, spin lowers the thinner slab by 22 meV for each period of step, so that method's values, which are without spin, aren't of its lowest state. The other methods weren't tried with spin.", "Of the (465) face: In r²SCAN+rVV10, spin lowers the thinner slab by 21 meV for each period of step, so that method's values, which are without spin, aren't of its lowest state. The other methods weren't tried with spin."]}, "run_times": ["r²SCAN+rVV10 fit of a bulk lattice, in VASP (1 atoms): 94 s on 16 vCPUs (AMD EPYC).", "PBEsol fit of a bulk lattice, in VASP (1 atoms): 28 s on 16 vCPUs (Intel Xeon).", "RPBE fit of a bulk lattice, in VASP (1 atoms): 28 s on 16 vCPUs (AMD EPYC).", "LDA fit of a bulk lattice, in VASP (1 atoms): 46 s on 16 vCPUs (AMD EPYC).", "PBEsol relaxation of a slab, in VASP, 20 runs (4 to 30 atoms): 37 to 699 s each on 16 vCPUs (AMD EPYC).", "r²SCAN+rVV10 single point of a slab, in VASP, 27 runs (4 to 30 atoms): 109 to 2,031 s each on 16 vCPUs (AMD EPYC, Intel Xeon).", "PBEsol single point of a slab, in VASP, 24 runs (4 to 30 atoms): 33 to 1,283 s each on 16 vCPUs (AMD EPYC, Intel Xeon).", "RPBE single point of a slab, in VASP, 13 runs (4 to 30 atoms): 57 to 1,377 s each on 16 vCPUs (AMD EPYC, Intel Xeon).", "LDA single point of a slab, in VASP, 13 runs (4 to 30 atoms): 38 to 830 s each on 16 vCPUs (AMD EPYC).", "PBEsol relaxation of a slab, in VASP, 13 runs (33 to 83 atoms): 301 to 2,053 s each on 32 vCPUs (AMD EPYC, Intel Xeon).", "r²SCAN+rVV10 single point of a slab, in VASP, 18 runs (33 to 83 atoms): 214 to 28,247 s each on 32 vCPUs (AMD EPYC, Intel Xeon).", "PBEsol single point of a slab, in VASP, 21 runs (33 to 83 atoms): 540 to 6,795 s each on 32 vCPUs (AMD EPYC, Intel Xeon).", "RPBE single point of a slab, in VASP, 8 runs (33 to 83 atoms): 1,103 to 7,214 s each on 32 vCPUs (AMD EPYC).", "LDA single point of a slab, in VASP, 8 runs (33 to 83 atoms): 681 to 7,601 s each on 32 vCPUs (AMD EPYC, Intel Xeon)."]}